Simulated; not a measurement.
{"subject": "A step of wet etching: the Zn–Se bond of Zn(OH)(H₂O)₂–SeH, attacked in water by HCl, with 3 further water molecules", "context": "The cluster is a free molecule that stands for one site of ZnSe, with no lattice to hold it. A metal starts with at most four neighbours here, fewer than it has in many solids, and so may react far more easily than its film. Its levels include its uptake of water, which is taken to be fast, so they aren't like for like with a nonmetal's. It can take up only the case's own few waters, which it shares with any second metal, so it may still have too few. The etchant is met in hydrochloric acid and the SC-2 clean. Clusters and etchants are crossed systematically, so this needn't be a workable etch, and one step's rate isn't a film's etch rate.", "cluster_smiles": "[OH][Zn:1](<-[OH2])(<-[OH2])[SeH:2]", "etchant_smiles": "[ClH:3]", "numbered_atoms": "1 is the centre, 2 leaves it, and 3 or an atom like it attacks. Protons on N, O, S and halogens are free to move, so the names are of the starting forms.", "total_charge": 0, "method": {"search": "A learned potential (OrbMol-v2), with a correction for the solvent that we fitted to DFT, searched at random for the complexes, intermediates and saddles, with protons passing directly or by way of the other molecules. It kept only paths on which the named etchant breaks the named bond, though a water may bind the centre too, and which leave the cluster's other bonds whole. So an attack by another of the molecules, on another bond or on a capping group may be faster. Most of that search ran on a quicker network that we taught to copy the potential, which then refined the lowest. A second search tried more of the waters on each metal, and other ways of sharing them and their protons, at the minima and saddles of the likelier paths, and a third did so again at those that then seemed to decide the barrier. DFT converged those that seemed clearly lower, and ωB97M-V chose among them. B3LYP-D4 binds each of a metal's ligands about 10 kJ/mol more weakly than ωB97M-V. That, and its liking for H₃O⁺, were then allowed for in choosing those forms, the paths and the side wells. All structures are closed shells, so no path by way of radicals, or of the solid's own electrons and holes, was searched.", "structures_and_vibrations": "B3LYP-D4 in PySCF, in a C-PCM continuum of water with SMD's radii (but at least 2 Å for metals), then converged the lowest candidates, followed each saddle downhill to both its ends by relaxations in short steps, and gave the vibrations, by differences of its forces. Its basis is def2-SVP on H to F, and def2-TZVP on heavier atoms without the main groups' f functions, with diffuse functions on N, chalcogens and halogens. Every structure, vibration and energy here is from DFT or beyond. ", "energies": "Final energies are single points by PySCF, in the def2-TZVPD basis with density fitting, in SMD's continuum of water at 25 °C, with SMD18's radii for Br and I and at least 2 Å for each metal. Elements past Kr have def2's scalar-relativistic core potentials, and there is no other relativity, no spin–orbit coupling and no counterpoise correction. The second continuum is C-PCM, with 1.2 times the van der Waals radii (1.32 Å for H, and at least 2.4 Å for metals) and no surface tensions. The values in a vacuum are on the same structures. There most ions with two or more negative charges don't bind their last electrons, which only the basis holds in. CCSD(T) is a composite estimate of its basis limit in a vacuum, with ωB97M-V's solvation energy added: Hartree–Fock in quadruple zeta, MP2's correlation extrapolated from triple and quadruple zeta (both by PySCF), and Psi4's DLPNO-CCSD(T) less its local MP2 in triple zeta, with its normal cut-offs, but for a tight one on pairs and looser ones on triples. The bases are jun-cc-pV(n+d)Z for H, B to F and Al to Cl, cc-pwCVnZ for the d block, and aug-cc-pwCVnZ less its highest diffuse shell for the heavier p block, with core potentials from Cu on. The d block's outer cores and the heavier p block's d shells are correlated, and other cores are frozen. On 14 small reactions of ours, the local approximation was 0.014 eV (0.6% of their mean size) from canonical CCSD(T) on average, and at most 0.04 eV (3%), and bound every complex a little too weakly.", "charges_and_bond_orders": "Charges, Wiberg's bond orders (both in intrinsic atomic orbitals) and frontier levels are ωB97M-V's in SMD. Atoms are numbered by their lines in that point's own structure, and angles are in degrees.", "free_energies": "A free energy adds to each method's energy the zero-point and thermal terms of a rigid rotor and harmonic oscillator, with Grimme's free-rotor entropy for soft modes, at 1 mol/L. Each state is the lowest arrangement that was found for it, with no symmetry number or entropy of conformers, so values are for one bond. Changes of conformer and of hydrogen bonds, the moves of protons away from an intermediate's centre or within the reactants' and products' complexes, and a metal's uptake of water are all taken to be fast.", "barriers_and_rates": "The barrier is the largest rise in free energy along the path, from the separate reactants, their complex, or any intermediate that is reached before that rise's top. B3LYP-D4, with estimated thermal terms, judges which minima off the path are so reached. But where such a minimum seemed deep enough to raise the barrier, and its way in lay within about 30 kJ/mol of that top, ωB97M-V at 25 °C settles it for all methods. Every method's barrier is along the path that is lowest by ωB97M-V, which needn't be its own lowest. Rates are Eyring's, with no tunnelling or recrossing. The continuum is that of pure water at 25 °C at every temperature, which is a rough stand-in for a hot or concentrated bath, and its own entropy is counted in the energy. Bringing molecules together costs a gas's entropy here, so a barrier from the separate reactants probably grows too fast with temperature, by roughly 15 kJ/mol in 100 K, and these rates give no reliable activation energy."}, "known_errors": "These calculations missed their check against measurements, in every method. On 31 measured rates of molecules in water, ωB97M-V's barriers are 13 kJ/mol (17%) off on average, which is over a hundredfold in rate. It orders 49 of 53 clearly different pairs of molecules' rates rightly, but its differences are about as far off as the measured ones are large. Against 19 etch rates of Si, Ge and their compounds, each taken as one site's barrier, it's 27 kJ/mol (30%) off, and orders only 16 of 21 clear pairs rightly, so it doesn't predict selectivities. Its 22 activation energies are 30 kJ/mol (51%) too low on average. No molecule tested an oxidation, fluoride's attack on Si, or any bond of Si or Ge but Si–O, and nothing tested HfO₂, ZrO₂, a low-k film or any III–V compound but AlN. For metals, ωB97M-V's barriers are 15 kJ/mol (29%) too low on average for eight exchanges on dissolved Al and Ga. Against nine etch rates of metals' oxides they are 44 (54%) too low, and order only 8 of 14 clear pairs rightly. In our own tests, three new searches in place of the one, with an earlier and less thorough way of following them up, moved 102 barriers by 4 kJ/mol (6%) on average, 13 of them by over 10, and by at most 26. Converging and vibrating the structures again in a triple-zeta basis on every atom moved 21 smaller cases' barriers by 1.2 kJ/mol (1.4%) on average, and by at most 4. The forces leave out the grid's response. Adding it, on a finer grid, moved 34 structures' free energies by 0.3 kJ/mol on average (0.4% of a typical barrier), and by at most 3.", "separate_reactants": {"about": "The zero of every level is the cluster alone at 1 mol/L, and the etchant together with its waters at 1 mol/L, each in the continuum. That leaves out the coming together of Cl⁻ and H₃O⁺ from a dilute bath, whose free energy is +22 kJ/mol by ωB97M-V at 1 mol/L, from three waters round each. Its metal has taken up no more water there, so the other levels include any that it then binds.", "cluster": {"centre": "Zn2", "centre's_charge": 1.45, "centre's_neighbours": [{"atoms": "Zn2–Se5", "group": "SeH, which leaves", "length_ang": 2.398, "bond_order": 0.39, "charge": -0.79}, {"atoms": "Zn2–O1", "group": "OH", "length_ang": 1.905, "bond_order": 0.23, "charge": -1.22, "hydrogen_bonds_accepted": 0, "angle_from_the_leaving_atom": 133}, {"atoms": "Zn2–O3", "group": "OH₂", "length_ang": 2.131, "bond_order": 0.09, "charge": -0.81, "hydrogen_bonds_accepted": 0, "angle_from_the_leaving_atom": 108}, {"atoms": "Zn2–O4", "group": "OH₂", "length_ang": 2.133, "bond_order": 0.09, "charge": -0.81, "hydrogen_bonds_accepted": 0, "angle_from_the_leaving_atom": 113}], "highest_filled_eV": -8.636, "lowest_empty_eV": 0.662, "imaginary_modes_counted_as_real_per_cm": ["38i"]}, "etchant_with_its_waters": {"molecules": "Cl⁻ + H₃O⁺ + 2 H₂O", "highest_filled_eV": -9.665}}, "mechanism": "binding first: the metal takes a new group, beside its waters or in place of one, and the bond breaks afterwards", "lowest_path_found": [{"point": "the reactants' complex", "molecules": "SeZnH₇O₃⁺ + Cl⁻ + 3 H₂O", "free_energy_at_25_C_kJ_per_mol": {"ωB97M-V": -63.0, "PBE0-D3(BJ)": -66.1, "r²SCAN-D4": -61.1, "LC-ωPBE-D3(BJ)": -61.0, "ωB97M-V in C-PCM": -76.1}, "energy_without_thermal_terms_by_ωB97M-V_kJ_per_mol": -131.2, "centre": "Zn2", "centre's_charge": 1.46, "centre's_neighbours": [{"atoms": "Zn2–Se5", "group": "SeH, which leaves", "length_ang": 2.385, "bond_order": 0.41, "charge": -0.79}, {"atoms": "Zn2–O1", "group": "OH₂", "length_ang": 2.019, "bond_order": 0.14, "charge": -0.87, "hydrogen_bonds_accepted": 0, "angle_from_the_leaving_atom": 117}, {"atoms": "Zn2–O3", "group": "OH₂", "length_ang": 2.056, "bond_order": 0.12, "charge": -0.83, "hydrogen_bonds_accepted": 0, "angle_from_the_leaving_atom": 116}, {"atoms": "Zn2–O4", "group": "OH₂", "length_ang": 2.053, "bond_order": 0.12, "charge": -0.84, "hydrogen_bonds_accepted": 0, "angle_from_the_leaving_atom": 118}]}, {"point": "saddle 1", "what": "Between the two ends of its descents, Zn2–Cl6 forms.", "unstable_mode_per_cm": "66i", "that_mode_mostly_changes": ["Zn2–Cl6"], "free_energy_at_25_C_kJ_per_mol": {"ωB97M-V": -47.9, "PBE0-D3(BJ)": -43.1, "r²SCAN-D4": -42.4, "LC-ωPBE-D3(BJ)": -38.2, "ωB97M-V in C-PCM": -64.7}, "energy_without_thermal_terms_by_ωB97M-V_kJ_per_mol": -124.7, "centre": "Zn2", "centre's_charge": 1.45, "centre's_neighbours": [{"atoms": "Zn2–Se5", "group": "SeH, which leaves", "length_ang": 2.39, "bond_order": 0.41, "charge": -0.78}, {"atoms": "Zn2–O1", "group": "OH₂", "length_ang": 2.137, "bond_order": 0.09, "charge": -0.83, "hydrogen_bonds_accepted": 0, "angle_from_the_leaving_atom": 107}, {"atoms": "Zn2–O3", "group": "OH₂", "length_ang": 2.071, "bond_order": 0.13, "charge": -0.84, "hydrogen_bonds_accepted": 0, "angle_from_the_leaving_atom": 124}, {"atoms": "Zn2–O4", "group": "OH₂", "length_ang": 2.066, "bond_order": 0.12, "charge": -0.84, "hydrogen_bonds_accepted": 0, "angle_from_the_leaving_atom": 128}, {"atoms": "Zn2–Cl6", "group": "Cl", "length_ang": 2.986, "bond_order": 0.05, "charge": -0.81, "hydrogen_bonds_accepted": 2, "angle_from_the_leaving_atom": 89}]}, {"point": "intermediate 1", "what": "an intermediate with the bond whole, and a new group other than water on the metal", "molecules": "SeZnH₅O₂Cl + 4 H₂O", "free_energy_at_25_C_kJ_per_mol": {"ωB97M-V": -80.9, "PBE0-D3(BJ)": -81.2, "r²SCAN-D4": -76.7, "LC-ωPBE-D3(BJ)": -76.6, "ωB97M-V in C-PCM": -92.3}, "energy_without_thermal_terms_by_ωB97M-V_kJ_per_mol": -153.7, "centre": "Zn2", "centre's_charge": 1.42, "centre's_neighbours": [{"atoms": "Zn2–Se5", "group": "SeH, which leaves", "length_ang": 2.416, "bond_order": 0.36, "charge": -0.76}, {"atoms": "Zn2–O1", "group": "OH₂", "length_ang": 2.079, "bond_order": 0.11, "charge": -0.85, "hydrogen_bonds_accepted": 0, "angle_from_the_leaving_atom": 110}, {"atoms": "Zn2–O4", "group": "OH₂", "length_ang": 2.075, "bond_order": 0.11, "charge": -0.85, "hydrogen_bonds_accepted": 0, "angle_from_the_leaving_atom": 108}, {"atoms": "Zn2–Cl6", "group": "Cl", "length_ang": 2.29, "bond_order": 0.24, "charge": -0.79, "hydrogen_bonds_accepted": 1, "angle_from_the_leaving_atom": 128}]}, {"point": "saddle 2", "what": "Between the two ends of its descents, Zn2–Se5 breaks.", "unstable_mode_per_cm": "81i", "that_mode_mostly_changes": ["Zn2–Se5"], "free_energy_at_25_C_kJ_per_mol": {"ωB97M-V": -24.8, "PBE0-D3(BJ)": -24.0, "r²SCAN-D4": -21.0, "LC-ωPBE-D3(BJ)": -19.5, "ωB97M-V in C-PCM": -33.0}, "energy_without_thermal_terms_by_ωB97M-V_kJ_per_mol": -97.2, "centre": "Zn2", "centre's_charge": 1.5, "centre's_neighbours": [{"atoms": "Zn2–Se5", "group": "SeH, which leaves", "length_ang": 3.347, "bond_order": 0.06, "charge": -0.87}, {"atoms": "Zn2–O1", "group": "OH₂", "length_ang": 2.038, "bond_order": 0.14, "charge": -0.83, "hydrogen_bonds_accepted": 0, "angle_from_the_leaving_atom": 73}, {"atoms": "Zn2–O3", "group": "OH₂", "length_ang": 2.042, "bond_order": 0.13, "charge": -0.83, "hydrogen_bonds_accepted": 0, "angle_from_the_leaving_atom": 80}, {"atoms": "Zn2–O4", "group": "OH₂", "length_ang": 2.084, "bond_order": 0.11, "charge": -0.85, "hydrogen_bonds_accepted": 0, "angle_from_the_leaving_atom": 163}, {"atoms": "Zn2–Cl6", "group": "Cl", "length_ang": 2.239, "bond_order": 0.3, "charge": -0.8, "hydrogen_bonds_accepted": 0, "angle_from_the_leaving_atom": 94}]}, {"point": "the products' complex", "molecules": "ZnH₁₀O₅Cl⁺ + SeH⁻ + H₂O", "free_energy_at_25_C_kJ_per_mol": {"ωB97M-V": -42.2, "PBE0-D3(BJ)": -27.7, "r²SCAN-D4": -33.9, "LC-ωPBE-D3(BJ)": -29.0, "ωB97M-V in C-PCM": -52.2}, "energy_without_thermal_terms_by_ωB97M-V_kJ_per_mol": -107.4, "centre": "Zn2", "centre's_charge": 1.52, "centre's_neighbours": [{"atoms": "Zn2–Se5", "group": "SeH, which leaves", "length_ang": 4.318, "bond_order": 0, "charge": -0.84}, {"atoms": "Zn2–O1", "group": "OH₂", "length_ang": 2.173, "bond_order": 0.1, "charge": -0.82, "hydrogen_bonds_accepted": 0}, {"atoms": "Zn2–O3", "group": "OH₂", "length_ang": 2.167, "bond_order": 0.1, "charge": -0.82, "hydrogen_bonds_accepted": 0}, {"atoms": "Zn2–O4", "group": "OH₂", "length_ang": 2.18, "bond_order": 0.1, "charge": -0.82, "hydrogen_bonds_accepted": 0}, {"atoms": "Zn2–Cl6", "group": "Cl", "length_ang": 2.34, "bond_order": 0.23, "charge": -0.83, "hydrogen_bonds_accepted": 0}, {"atoms": "Zn2–O8", "group": "OH₂", "length_ang": 2.171, "bond_order": 0.1, "charge": -0.82, "hydrogen_bonds_accepted": 0}, {"atoms": "Zn2–O9", "group": "OH₂", "length_ang": 2.178, "bond_order": 0.09, "charge": -0.8, "hydrogen_bonds_accepted": 0}]}], "barrier": {"at_25_C_kJ_per_mol": {"ωB97M-V": 56.0, "PBE0-D3(BJ)": 57.2, "r²SCAN-D4": 55.7, "LC-ωPBE-D3(BJ)": 57.0, "ωB97M-V in C-PCM": 59.2}, "range_over_the_methods_kJ_per_mol": 3.5, "that_range_as_percent_of_ωB97M-V's_barrier": 6, "by_ωB97M-V_it_runs": "from intermediate 1 to saddle 2", "its_parts_by_ωB97M-V_kJ_per_mol": {"energy_in_a_vacuum": 132.7, "the_continuum": -76.2, "zero_point_energy": -2.3, "thermal_enthalpy": -2.2, "minus_T_times_entropy": 4.0}, "the_same_rise_by_the_structures'_B3LYP-D4_kJ_per_mol": 56.5}, "rates": [{"celsius": 25, "barrier_by_ωB97M-V_kJ_per_mol": 56.0, "log10_of_the_rate_per_second_with_1_mol_per_L_of_etchant_with_its_parts_together": {"ωB97M-V": 3.0, "PBE0-D3(BJ)": 2.8, "r²SCAN-D4": 3.0, "LC-ωPBE-D3(BJ)": 2.8, "ωB97M-V in C-PCM": 2.4}}, {"celsius": 80, "barrier_by_ωB97M-V_kJ_per_mol": 56.9, "log10_of_the_rate_per_second_with_1_mol_per_L_of_etchant_with_its_parts_together": {"ωB97M-V": 4.4, "PBE0-D3(BJ)": 4.3, "r²SCAN-D4": 4.5, "LC-ωPBE-D3(BJ)": 4.3, "ωB97M-V in C-PCM": 4.0}}], "net_reaction": {"about": "That bond's reaction with the neutral reagent, between separate molecules in the continuum with no explicit water, each at 1 mol/L but for water, which is pure. Against eight measured equilibria, ωB97M-V's net reactions are 28 kJ/mol (109%) too favourable for the four in which HF replaces a borate's OH, and 6 (47%) off on average for the rest.", "smiles": "Cl + [OH][Zn](<-[OH2])(<-[OH2])[SeH] >> [OH][Zn](<-[OH2])(<-[OH2])[Cl] + [SeH2]", "free_energy_at_25_C_kJ_per_mol": {"ωB97M-V": -42.9, "PBE0-D3(BJ)": -38.8, "r²SCAN-D4": -41.9, "LC-ωPBE-D3(BJ)": -39.9, "CCSD(T)": -40.6, "ωB97M-V in C-PCM": -39.8}, "energy_without_thermal_terms_by_ωB97M-V_kJ_per_mol": -39.7}, "starts_in_the_search": 11401, "series": ["Zn(OH)(H₂O)₂ bound to a chalcogen, in which what changes is the group that leaves", "Zn(OH)(H₂O)₂–SeH with each etchant"], "structures_ang": {"the separate cluster": ["O 2.259 0.227 -0.481", "Zn 0.354 0.201 -0.507", "O -0.163 -1.803 -0.001", "O -0.027 0.871 1.482", "Se -1.268 1.005 -2.080", "H 2.617 0.346 -1.372", "H 0.224 -2.115 0.835", "H -1.119 -1.958 0.085", "H 0.487 1.660 1.720", "H -0.955 1.113 1.643", "H -2.409 0.454 -1.324"], "the reactants' complex": ["O -0.966 1.194 -0.694", "Zn -0.645 1.019 1.292", "O -0.995 -0.965 1.706", "O 1.396 0.841 1.427", "Se -1.729 2.605 2.706", "Cl -0.060 -2.973 -0.418", "O 2.192 -0.830 -0.498", "O -2.077 -0.990 -1.776", "O 1.369 1.324 -2.002", "H -1.430 0.401 -1.085", "H -0.704 -1.630 1.024", "H -1.921 -1.174 1.907", "H 1.871 1.682 1.332", "H 1.776 0.223 0.740", "H -1.161 2.030 3.939", "H -1.502 -1.699 -1.401", "H 3.069 -1.243 -0.473", "H 1.537 -1.572 -0.512", "H -2.966 -1.187 -1.442", "H -0.119 1.287 -1.214", "H 1.771 0.516 -1.607", "H 1.296 1.140 -2.951"], "saddle 1": ["O -1.079 -0.073 -2.229", "Zn -1.638 0.203 -0.185", "O -0.451 -1.380 0.425", "O -0.390 1.846 -0.089", "Se -4.027 0.182 -0.111", "Cl -1.612 1.198 2.631", "O 1.079 -0.275 2.378", "O 1.335 -1.167 -1.674", "O 2.104 0.802 0.061", "H -1.676 -0.672 -2.705", "H 0.189 -1.577 -0.297", "H 0.120 -1.129 1.195", "H 0.564 1.563 -0.113", "H -0.548 2.114 0.842", "H -4.200 -0.300 -1.495", "H -0.184 -0.495 -2.262", "H 0.307 0.266 2.680", "H 1.435 -0.712 3.167", "H 1.821 -0.478 -1.161", "H 1.998 -1.696 -2.142", "H 1.949 0.431 0.961", "H 2.903 1.348 0.122"], "intermediate 1": ["O 0.293 -1.512 0.574", "Zn -0.001 0.195 1.724", "O 2.705 -0.595 -0.406", "O -0.592 1.524 0.244", "Se 2.112 0.963 2.610", "Cl -1.924 -0.253 2.884", "O -1.303 -1.184 -1.585", "O -3.088 0.420 -0.079", "O 0.800 0.702 -1.923", "H -0.333 -1.498 -0.202", "H 3.561 -0.992 -0.633", "H 2.849 -0.090 0.424", "H -0.074 1.335 -0.582", "H -1.529 1.319 0.014", "H 2.364 -0.271 3.376", "H -3.105 0.128 0.854", "H 1.189 -1.418 0.175", "H -0.673 -0.515 -1.924", "H -2.023 -0.658 -1.176", "H -3.952 0.828 -0.248", "H 1.136 1.298 -2.609", "H 1.589 0.276 -1.513"], "saddle 2": ["O 0.173 -1.764 -0.342", "Zn -0.715 -1.010 1.330", "O -0.304 0.972 1.598", "O -2.535 -0.567 0.418", "Se 2.561 -1.208 1.990", "Cl -1.299 -2.277 3.081", "O 0.489 0.348 -1.958", "O -2.147 1.012 -1.676", "O 1.882 1.402 0.115", "H 1.087 -1.949 -0.046", "H 0.475 1.279 1.058", "H -1.050 1.543 1.350", "H -3.031 -1.345 0.119", "H -2.436 0.030 -0.383", "H 3.157 -2.171 1.043", "H 0.273 -1.050 -1.034", "H 0.949 0.284 -2.809", "H 1.092 0.837 -1.345", "H -1.185 0.875 -1.849", "H -2.238 1.950 -1.448", "H 2.322 0.648 0.590", "H 2.479 2.162 0.197"], "the products' complex": ["O 0.887 -0.649 -0.654", "Zn -0.834 -0.388 0.647", "O -1.915 0.281 -1.108", "O -0.042 1.624 0.926", "Se 3.133 0.929 1.734", "Cl -2.651 -0.151 2.102", "O 0.161 0.969 -2.769", "O 0.539 -1.139 2.152", "O -1.284 -2.448 0.104", "H 1.671 -0.298 -0.191", "H -2.529 1.000 -0.896", "H -1.299 0.641 -1.789", "H 0.924 1.543 1.139", "H -0.437 2.056 1.701", "H 3.694 0.462 0.451", "H 0.791 -0.092 -1.461", "H 0.494 1.881 -2.769", "H 0.202 0.679 -3.694", "H 1.376 -0.606 2.107", "H 0.188 -0.983 3.043", "H -2.229 -2.602 -0.057", "H -0.839 -2.710 -0.719"]}, "run_times": ["search by a learned potential (OrbMol-v2) plus a model of solvation, 8 runs (11 to 22 atoms): 84 to 1,141 s each on 16 vCPUs (AMD EPYC, Intel Xeon).", "convergence of saddles, with the descents to their ends, by B3LYP-D4 in C-PCM water, in PySCF, 2 runs (22 atoms): 535 to 615 s each on 8 vCPUs (AMD EPYC).", "relaxation of the lowest candidates by B3LYP-D4 in C-PCM water, in PySCF, 4 runs (22 atoms): 198 to 378 s each on 8 vCPUs (AMD EPYC, Intel Xeon).", "vibrations by B3LYP-D4 in C-PCM water, in PySCF, 6 runs (22 atoms): 604 to 956 s each on 16 vCPUs (AMD EPYC, Intel Xeon).", "def2-TZVPD single points in PySCF, in four functionals in SMD water, and in ωB97M-V also in C-PCM and a vacuum, 11 runs (2 to 22 atoms): 9 to 976 s each on 4 vCPUs (AMD EPYC).", "relaxation of the lowest candidates by B3LYP-D4 in C-PCM water, in PySCF, 5 runs (2 to 11 atoms): 12 to 324 s each on 4 vCPUs (AMD EPYC).", "vibrations by B3LYP-D4 in C-PCM water, in PySCF, 5 runs (2 to 11 atoms): 7 to 327 s each on 4 vCPUs (AMD EPYC).", "search by a learned potential (OrbMol-v2) plus a model of solvation, 3 runs (2 to 10 atoms): 9 to 241 s each on 4 vCPUs (AMD EPYC)."]}